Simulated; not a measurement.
{"material": "ZrO2 with Nd on 6.25% of the cation sites and compensating vacancies on 1.56% of the O sites, stress-free", "series": ["ZrO2 with 2 X on cation sites and 1 anion vacancy, in a cell of 32 formula units, stress-free: the element X changes", "Fluorite oxides with 2 Nd on cation sites and 1 anion vacancy, in a cell of 32 formula units, stress-free: the host changes", "ZrO2 with 2n Nd on cation sites and n anion vacancies, in a cell of 32 formula units, stress-free: the number n changes"], "method": "Plane-wave PAW DFT in our DFT code, with static nuclei, in a neutral periodic cell of 32 formula units, Zr30Nd2O63. Structures were searched with the learned potential PET-MAD, which also proposed the steps, and relaxed on r²SCAN+rVV10's forces at the k-point (¼, ¼, ¼). Values in r²SCAN, PBEsol and LDA are each relaxed again in that functional, on its own lattice, and HSE06's are single points on the r²SCAN+rVV10 structures. Energies, gaps and charges are taken on four k-points that include Γ, after a search for lower electronic states, which also tries spin in the main method, and in the others if the gap is narrow. A gap is between the last filled and the first empty level there, a defect's included. The smooth cutoff is centred at 570 eV, or 510 eV in HSE06. The cell's edges are free and its angles held. The polar phase's long axis is a, its polar and spacer layers alternate along b, and its polar axis is c. Space groups are those of the pure oxides. The starting state was tested for a plateau by relaxing its atoms further, towards 0.001 eV/Å, and then its cell if they moved, and any fall of over 0.5 meV per formula unit was kept. The reversed states and any minimum on a route weren't tested so. The cations are in one fixed quasi-random arrangement. The 4f shell of Nd is held in the core. Coordinations are Hoppe's effective ones, with their weighted bond lengths. The dopants' and vacancies' sites aren't searched again in the reversed state, so it can differ in energy. Uniform reversal is a climbing elastic band on which the rows of anions along c are held in step, as is the ions' net shift along a and b. The atoms are otherwise free. A barrier is its top over the starting state. That top wasn't tested for a second unstable direction, so a lower way may lie beside it. The polarisation is half the charge that a reversal moves along c, by Berry phases. Those phases, and the images' and the reversed state's energies, are at (¼, ¼, ¼). The steepest slope is the field along c at which the band's own path would run downhill throughout. Nothing is relaxed in a field, so it only estimates the intrinsic coercive field. Real films switch by nuclei and moving walls, at lower fields. The free path holds no atoms, and its barrier depends on the cell's size. It was searched with PET-MAD, on which its way between the saddles rests. The other methods have only the saddle that is highest in the main one.", "known_errors": ["The checks against measurements give mean differences, for r²SCAN+rVV10 unless another method is named. Our marks were set beforehand. A value's is in brackets, and changes between compositions or stresses have to be within 50% of their size, with 80% going the right way.", "The polarisation by the tetragonal route, against spontaneous ones inferred from Y-doped HfO2 films: 12% off on 3 values (mark 20%). This met our marks.", "That polarisation, against √3 times the remanent one of (111) HfO2 films with Ce, Y or Zr: 2.1 times as large on 5 values (mark 20%); the changes are 46% off; 2 of 2 go the right way. This missed our marks. A remanent value counts only the part of a film that is polar and switches.", "The steepest slope of a uniform reversal's energy against its polarisation, on the route where it's least, against the coercive fields along c of (111) HfO2 films with Ce, Y or Zr: 7.7 times as large on 5 values (mark 50%). This missed our marks. Films switch by nuclei and moving walls.", "Barriers have no measured values. Other dopants weren't checked, nor the effects of vacancies or strain.", "VASP's r²SCAN+rVV10 differs by 4% on 22 barriers (of 74 meV per formula unit on average).", "In undoped crystals, on 24 barriers (of 106 meV per formula unit on average), the differences from the RPA are 5% for r²SCAN+rVV10, 7% for r²SCAN, 5% for PBEsol, 9% for LDA and 12% for HSE06.", "The free path is searched twice, the second time harder, and the lower sound one is kept. ", "Our DFT code warns that the Berry phases' mesh is coarse, but 2×2×4 k-points changed 15 polarisations by 0.3% at most.", "Another quasi-random arrangement of the dopants changed 48 uniform barriers by 11% on average, and 37 meV per formula unit at most."], "starting_state": {"r²SCAN+rVV10": {"a_b_c_A": [5.295, 5.083, 5.121], "volume_per_cation_site_A3": 34.46, "by_element": {"Nd": {"coordination": 6.5, "bond_A": 2.351, "bader_charge_e": 2.2}, "Zr": {"coordination": 6.6, "bond_A": 2.144, "bader_charge_e": 2.69}, "O": {"coordination": 3.3, "bond_A": 2.149, "bader_charge_e": -1.35}}, "mean_anion_shifts_from_fluorite_A": {"tetragonal_along_a": 0.351, "polar_along_c": 0.274, "antipolar_along_c": 0.268}}, "gap_eV": {"r²SCAN+rVV10": 3.75, "HSE06": 4.82}}, "uniform_reversal": {"by the tetragonal structure": {"motion": "The threefold oxygens go back through their fluorite sites, and the same layers end polar.", "barrier_meV_per_formula_unit": {"r²SCAN+rVV10": 40.4, "r²SCAN": 39.9, "PBEsol": 37.6, "HSE06": 38.8}, "polarisation_uC_per_cm2": {"r²SCAN+rVV10": 46.8, "r²SCAN": 45.0, "PBEsol": 47.6, "LDA": 48.4}, "steepest_slope_as_a_field_there_and_back_MV_per_cm": {"r²SCAN+rVV10": [7.9, 4.4], "r²SCAN": [7.5, 3.7], "PBEsol": [8.3, 4.4], "LDA": [22.5, 8.5]}, "reversed_state's_energy_meV_per_formula_unit": {"r²SCAN+rVV10": 30.1, "r²SCAN": 29.0, "PBEsol": 26.6, "LDA": 26.5}, "r²SCAN+rVV10": {"tetragonal_minimum": "yes", "anions'_mean_travel_against_the_cations_A": 0.519, "effective_charge_of_an_anion_over_that_travel_e": -1.97, "images": {"charge_switched_uC_per_cm2": [0.0, 5.9, 10.9, 17.8, 24.5, 34.7, 46.6, 52.7, 63.7, 74.7, 80.3, 87.1, 93.6], "energy_meV_per_formula_unit": [0.0, 5.3, 13.7, 21.5, 24.3, 18.4, 10.7, 18.8, 32.8, 40.3, 38.8, 33.4, 30.1], "largest_force_left_eV_per_A": 0.07}}, "top": {"r²SCAN+rVV10": {"a_b_c_A": [5.259, 5.12, 5.126], "volume_per_cation_site_A3": 34.5, "by_element": {"Nd": {"coordination": 6.9, "bond_A": 2.344, "bader_charge_e": 2.2}, "Zr": {"coordination": 6.4, "bond_A": 2.141, "bader_charge_e": 2.69}, "O": {"coordination": 3.3, "bond_A": 2.149, "bader_charge_e": -1.35}}, "mean_anion_shifts_from_fluorite_A": {"tetragonal_along_a": 0.295, "polar_along_c": -0.135, "antipolar_along_c": -0.109}}, "gap_eV": {"r²SCAN+rVV10": 3.88, "HSE06": 4.97}}}, "with the layers changing roles": {"motion": "The spacer layers turn polar as the polar ones turn into spacers. Halfway is the Pbcn structure, or the tetragonal one where the antipolar shift vanishes.", "barrier_meV_per_formula_unit": {"r²SCAN+rVV10": 34.6, "r²SCAN": 33.2, "PBEsol": 32.8, "LDA": 29.1, "HSE06": 32.9}, "polarisation_uC_per_cm2": {"r²SCAN+rVV10": 46.3, "r²SCAN": 43.8, "PBEsol": 46.8, "LDA": 48.5}, "steepest_slope_as_a_field_there_and_back_MV_per_cm": {"r²SCAN": [7.6, 3.7], "PBEsol": [7.9, 3.7], "LDA": [7.2, 5.5]}, "reversed_state's_energy_meV_per_formula_unit": {"r²SCAN+rVV10": 22.3, "r²SCAN": 20.8, "PBEsol": 21.1, "LDA": 22.4}, "no_field": "In r²SCAN+rVV10 the band takes another way, or is too irregular for one.", "antipolar_shift_near_halfway_A": {"r²SCAN+rVV10": 0.02, "r²SCAN": 0.03, "PBEsol": 0.02, "LDA": 0.01}, "r²SCAN+rVV10": {"anions'_mean_travel_against_the_cations_A": 0.514, "effective_charge_of_an_anion_over_that_travel_e": -1.97, "images": {"charge_switched_uC_per_cm2": [0.0, 6.8, 13.4, 20.8, 28.6, 38.3, 48.6, 45.8, 50.9, 57.3, 70.0, 82.5, 92.6], "energy_meV_per_formula_unit": [0.0, 5.1, 16.0, 26.2, 29.6, 25.7, 22.4, 23.2, 22.8, 27.3, 34.6, 28.8, 22.3], "largest_force_left_eV_per_A": 0.07}}, "top": {"r²SCAN+rVV10": {"a_b_c_A": [5.262, 5.12, 5.124], "volume_per_cation_site_A3": 34.51, "by_element": {"Nd": {"coordination": 7.0, "bond_A": 2.355, "bader_charge_e": 2.2}, "Zr": {"coordination": 6.3, "bond_A": 2.139, "bader_charge_e": 2.69}, "O": {"coordination": 3.2, "bond_A": 2.147, "bader_charge_e": -1.35}}, "mean_anion_shifts_from_fluorite_A": {"tetragonal_along_a": 0.295, "polar_along_c": -0.109, "antipolar_along_c": 0.114}}, "gap_eV": {"r²SCAN+rVV10": 3.94, "HSE06": 5.03}}}, "across the cation planes": {"motion": "The threefold oxygens go on through a plane of cations, by the Pbcm structure. That moves charge the opposite way to the other two routes.", "barrier_meV_per_formula_unit": {"r²SCAN+rVV10": 125.1, "r²SCAN": 136.1, "PBEsol": 127.9, "LDA": 126.1, "HSE06": 154.6}, "polarisation_uC_per_cm2": {"r²SCAN+rVV10": 65.7, "r²SCAN": 67.3, "PBEsol": 66.0, "LDA": 66.0}, "steepest_slope_as_a_field_there_and_back_MV_per_cm": {"r²SCAN+rVV10": [14.5, 13.8], "r²SCAN": [15.1, 14.6], "PBEsol": [15.1, 14.5], "LDA": [15.4, 14.6]}, "reversed_state's_energy_meV_per_formula_unit": {"r²SCAN+rVV10": 4.3, "r²SCAN": 4.5, "PBEsol": 3.8, "LDA": 3.6}, "r²SCAN+rVV10": {"anions'_mean_travel_against_the_cations_A": 0.71, "effective_charge_of_an_anion_over_that_travel_e": -2.02, "images": {"charge_switched_uC_per_cm2": [0.0, 8.3, 18.8, 31.7, 47.9, 66.0, 83.4, 99.1, 112.6, 123.2, 131.3], "energy_meV_per_formula_unit": [0.0, 7.7, 37.2, 74.2, 109.6, 125.0, 110.9, 75.2, 35.6, 11.4, 4.3], "largest_force_left_eV_per_A": 0.03}}, "top": {"r²SCAN+rVV10": {"a_b_c_A": [5.322, 5.026, 5.042], "volume_per_cation_site_A3": 33.71, "by_element": {"Nd": {"coordination": 6.6, "bond_A": 2.373, "bader_charge_e": 2.2}, "Zr": {"coordination": 6.1, "bond_A": 2.127, "bader_charge_e": 2.67}, "O": {"coordination": 3.0, "bond_A": 2.122, "bader_charge_e": -1.34}}, "mean_anion_shifts_from_fluorite_A": {"tetragonal_along_a": 0.356, "polar_along_c": 0.622, "antipolar_along_c": 0.622}}, "gap_eV": {"r²SCAN+rVV10": 3.74, "HSE06": 4.77}}}}, "easiest_uniform_route": {"r²SCAN+rVV10": "with the layers changing roles", "r²SCAN": "with the layers changing roles", "PBEsol": "with the layers changing roles", "LDA": "with the layers changing roles", "HSE06": "with the layers changing roles"}, "lowest_free_path_found": {"search": "PET-MAD relaxed 14 paths, towards 3 reversed states. The one that was kept, by its r²SCAN+rVV10 top, began as the route with the layers changing roles, taken as a moving front. It has 2 high summits in PET-MAD, of which r²SCAN+rVV10 refined 1.", "barrier_meV_per_formula_unit": {"r²SCAN+rVV10": 28.7, "r²SCAN": 27.8, "PBEsol": 27.2, "LDA": 24.2, "HSE06": 26.7}, "r²SCAN+rVV10": {"barrier_eV_per_cell": 0.92, "barrier_over_the_lowest_uniform_one": 0.83, "rows_of_oxygen_at_the_top": {"under a fifth of the way": 0, "on their way": 9, "over four fifths of the way": 7}}, "top": {"r²SCAN+rVV10": {"a_b_c_A": [5.262, 5.118, 5.126], "volume_per_cation_site_A3": 34.51, "by_element": {"Nd": {"coordination": 7.0, "bond_A": 2.366, "bader_charge_e": 2.21}, "Zr": {"coordination": 6.4, "bond_A": 2.139, "bader_charge_e": 2.69}, "O": {"coordination": 3.2, "bond_A": 2.147, "bader_charge_e": -1.35}}, "mean_anion_shifts_from_fluorite_A": {"tetragonal_along_a": 0.3, "polar_along_c": -0.112, "antipolar_along_c": 0.127}}, "gap_eV": {"r²SCAN+rVV10": 4.01, "HSE06": 5.1}}}, "changes": {"from": "ZrO2, stress-free", "the barrier to uniform reversal by the tetragonal structure, in meV per formula unit": {"r²SCAN+rVV10": -1.8, "r²SCAN": -0.9, "PBEsol": -3.9, "HSE06": -2.3, "methods_agree_on_the_sign": "too close to tell"}, "the barrier to uniform reversal with the layers changing roles, in meV per formula unit": "Not compared, as the two cases' bands pass by different structures halfway.", "the barrier to uniform reversal across the cation planes, in meV per formula unit": {"r²SCAN+rVV10": -4.0, "r²SCAN": -6.3, "PBEsol": -6.9, "LDA": -4.6, "HSE06": -9.2, "methods_agree_on_the_sign": "yes"}, "the barrier on the lowest free path found, in meV per formula unit": {"r²SCAN+rVV10": -13.5, "r²SCAN": -13.0, "PBEsol": -14.4, "LDA": -14.1, "HSE06": -14.2, "methods_agree_on_the_sign": "yes", "note": "The two paths lead to different reversed states, by different routes, which the methods can rank differently. The two paths differ in kind, as only one has its rows in step at its top."}, "the polarisation that reverses by the tetragonal structure, in μC/cm²": {"r²SCAN+rVV10": -6.9, "r²SCAN": -6.7, "PBEsol": -6.9, "LDA": -8.0, "methods_agree_on_the_sign": "yes"}, "the polarisation that reverses across the cation planes, in μC/cm²": {"r²SCAN+rVV10": -0.8, "r²SCAN": -0.5, "PBEsol": -0.2, "LDA": -0.1, "methods_agree_on_the_sign": "too close to tell"}}, "r²SCAN+rVV10_structure_at_the_top_with_the_layers_changing_roles": {"cell_A": [[10.524, 0.0, 0.0], [0.0, 10.239, 0.0], [0.0, 0.0, 10.248]], "fractional_positions": {"Nd": "0.9990 0.9943 0.0270; 0.2454 0.5000 0.2698", "Zr": "0.0070 0.9970 0.5255; 0.9894 0.2529 0.2790; 0.9964 0.2578 0.7754; 0.0020 0.5014 0.0202; 0.0134 0.4908 0.5251; 0.9872 0.7518 0.2772; 0.9944 0.7497 0.7688; 0.2387 0.9963 0.2843; 0.2420 0.9916 0.7733; 0.2388 0.2315 0.0041; 0.2641 0.2561 0.5272; 0.2425 0.4999 0.7797; 0.2584 0.7618 0.0322; 0.2621 0.7557 0.5275; 0.5014 0.0117 0.0277; 0.5135 0.9978 0.5315; 0.5010 0.2454 0.2804; 0.4935 0.2608 0.7818; 0.5072 0.5199 0.0106; 0.5100 0.4980 0.5265; 0.4950 0.7616 0.2799; 0.4903 0.7629 0.7785; 0.7423 0.0033 0.2737; 0.7463 0.9922 0.7760; 0.7552 0.2475 0.0169; 0.7605 0.2542 0.5277; 0.7329 0.5009 0.2723; 0.7468 0.4964 0.7721; 0.7557 0.7518 0.0178; 0.7601 0.7532 0.5222", "O": "0.1597 0.1139 0.1381; 0.0822 0.1063 0.3752; 0.1721 0.1084 0.6237; 0.1103 0.1260 0.8791; 0.0945 0.3618 0.1425; 0.1393 0.3570 0.4076; 0.1109 0.3683 0.6530; 0.1422 0.3715 0.8976; 0.1574 0.6079 0.1002; 0.0841 0.6130 0.3804; 0.1700 0.6117 0.6271; 0.0837 0.6030 0.8627; 0.1146 0.8533 0.1595; 0.1465 0.8694 0.4074; 0.1056 0.8704 0.6508; 0.1466 0.8599 0.8925; 0.4016 0.1725 0.1204; 0.3386 0.1437 0.3760; 0.4243 0.1461 0.6287; 0.3513 0.1299 0.8754; 0.4017 0.3810 0.3964; 0.3592 0.3882 0.6520; 0.3874 0.3816 0.9146; 0.4057 0.6427 0.1322; 0.3441 0.6570 0.3831; 0.4217 0.6435 0.6305; 0.3479 0.6369 0.8831; 0.3550 0.8990 0.1490; 0.3987 0.8942 0.4010; 0.3602 0.8861 0.6517; 0.3928 0.8855 0.9032; 0.6441 0.1331 0.1418; 0.5921 0.1080 0.3846; 0.6718 0.1066 0.6291; 0.6004 0.1296 0.8880; 0.5567 0.3948 0.1551; 0.6494 0.3624 0.3931; 0.6076 0.3630 0.6459; 0.6408 0.3811 0.8986; 0.6551 0.6242 0.1282; 0.5838 0.6115 0.3775; 0.6711 0.6031 0.6208; 0.6020 0.6304 0.8758; 0.5962 0.8864 0.1519; 0.6474 0.8667 0.3981; 0.6094 0.8640 0.6513; 0.6384 0.8823 0.9046; 0.8870 0.1436 0.1445; 0.8384 0.1358 0.3891; 0.9206 0.1427 0.6315; 0.8484 0.1287 0.8834; 0.8321 0.3880 0.1433; 0.8946 0.3850 0.4001; 0.8611 0.3834 0.6517; 0.8926 0.3716 0.9007; 0.9104 0.6421 0.1248; 0.8306 0.6422 0.3699; 0.9169 0.6410 0.6196; 0.8446 0.6240 0.8830; 0.8429 0.8759 0.1536; 0.8965 0.8826 0.3994; 0.8562 0.8855 0.6442; 0.8827 0.8651 0.8878"}}, "run_times": ["tighter r²SCAN+rVV10 relaxations of the phases in our DFT code, 12 runs (95 atoms): 54 to 323 s each on 8 vCPUs (AMD EPYC, Intel Xeon).", "one route's r²SCAN+rVV10 relaxations and elastic bands in our DFT code, with starts and steps from PET-MAD, 3 runs (95 atoms): 1,181 to 1,786 s each on 8 vCPUs (AMD EPYC).", "a search for paths with PET-MAD, and its r²SCAN+rVV10 saddles in our DFT code, 2 runs (95 atoms): 2,041 to 2,110 s each on 16 vCPUs (AMD EPYC, Intel Xeon).", "r²SCAN+rVV10 single points in our DFT code, with a search for lower electronic states and Bader charges (95 atoms): 722 s on 16 vCPUs (AMD EPYC).", "the phases, bands and saddle relaxed again in r²SCAN, in our DFT code, with steps from PET-MAD (95 atoms): 1,815 s on 8 vCPUs (AMD EPYC).", "tighter r²SCAN relaxations of the phases in our DFT code (95 atoms): 171 s on 8 vCPUs (AMD EPYC).", "r²SCAN single points in our DFT code, with a search for lower electronic states (95 atoms): 226 s on 16 vCPUs (AMD EPYC).", "the phases, bands and saddle relaxed again in PBEsol, in our DFT code, with steps from PET-MAD (95 atoms): 1,315 s on 8 vCPUs (AMD EPYC).", "tighter PBEsol relaxations of the phases in our DFT code (95 atoms): 119 s on 8 vCPUs (AMD EPYC).", "PBEsol single points in our DFT code, with a search for lower electronic states (95 atoms): 199 s on 16 vCPUs (AMD EPYC).", "the phases, bands and saddle relaxed again in LDA, in our DFT code, with steps from PET-MAD (95 atoms): 2,019 s on 8 vCPUs (AMD EPYC).", "tighter LDA relaxations of the phases in our DFT code (95 atoms): 304 s on 8 vCPUs (AMD EPYC).", "LDA single points in our DFT code, with a search for lower electronic states (95 atoms): 183 s on 16 vCPUs (AMD EPYC).", "HSE06 single points in our DFT code, with a search for lower electronic states (95 atoms): 56 s on one H200.", "r²SCAN+rVV10 single points in our DFT code, with a search for lower electronic states and Berry phases (95 atoms): 723 s on 16 vCPUs (AMD EPYC).", "r²SCAN single points in our DFT code, with a search for lower electronic states and Berry phases (95 atoms): 1,225 s on 16 vCPUs (AMD EPYC).", "PBEsol single points in our DFT code, with a search for lower electronic states and Berry phases (95 atoms): 590 s on 16 vCPUs (AMD EPYC).", "LDA single points in our DFT code, with a search for lower electronic states and Berry phases (95 atoms): 438 s on 16 vCPUs (AMD EPYC).", "r²SCAN+rVV10 single points in our DFT code, with a search for lower electronic states, 2 runs (95 atoms): 69 to 139 s each on 16 vCPUs (AMD EPYC)."]}